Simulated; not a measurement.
{"formula": "Ca2Ni3AgAs4", "space_group": "P-4m2", "property": "Bader charges", "method": {"name": "r²SCAN, with Bader's analysis of the density", "program": "our DFT code", "known_error": "In our tests on over 100 crystals, our DFT code's and VASP's mean charges of an element differed by 0.01 e in the median, and by about 0.3 e at most, in perchlorates, where our DFT code's match a calculation with all the electrons."}, "notes": ["Sites are numbered by element in the order of the structure's list, and are given only where an element's atoms differ by 0.05 e or more.", "A Bader charge is not an oxidation state: in a salt it's usually smaller, and in an alloy it also counts how the atoms share the space.", "Our own script averages the atoms' charges, and gives any maximum of the density on a bond between two like atoms of a non-metal or metalloid to those atoms.", "Electrons between the atoms, as in an electride, count as an atom's unless the density has a maximum there."], "structure": {"cell": {"a": 4.198, "c": 9.812}, "sites": [["Ca", "2g", 0, 0.5, 0.2579], ["Ni", "1a", 0, 0, 0], ["Ni", "2g", 0, 0.5, 0.6133], ["Ag", "1b", 0.5, 0.5, 0], ["As", "1c", 0.5, 0.5, 0.5], ["As", "1d", 0, 0, 0.5], ["As", "2g", 0, 0.5, 0.8499]], "relaxed_in": "r²SCAN", "starting_structure": "a calculated one from the Alexandria database"}, "values": {"mean_charges_e": {"Ca": 1.43, "Ni": -0.1, "Ag": -0.1, "As": -0.62}, "charges_of_unlike_sites_e": {"Ni1": 0.01, "Ni2": -0.15, "As1": -0.44, "As2": -0.44, "As3": -0.79}, "mean_basin_volumes_Å3": {"Ca": 13.4, "Ni": 14.2, "Ag": 18.6, "As": 21.3}}, "ground_state": {"method": "r²SCAN", "program": "our DFT code", "energy_above_hull_meV_per_atom": 55, "magnetic_order": "none"}, "run_times": {"this_property": ["Our DFT code, r²SCAN single point with Bader charges (10 atoms, 576 k-points): 60 s on 4 vCPUs (AMD EPYC)."]}}